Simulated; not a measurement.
{"reaction": "Mg(acac)2(NMe3) → Mg(acac)2 + NMe3", "what": "Loss of NMe3 from bis(acetylacetonato)(trimethylamine)magnesium as a neutral molecule, in the gas", "ligands": {"acac": "acetylacetonato", "NMe3": "trimethylamine"}, "about": "Each species is calculated as one uncharged molecule in vacuum, in its lowest form found, whatever its form in a real solid, liquid or vapour. Molecules are chosen to fill series, and some have never been made.", "series": ["Loss of L from Mg(acac)2L as a neutral molecule, in the gas"], "method": {"program": "The DFT code, in Gaussian basis sets, with all electrons and scalar relativity (X2C).", "structures": "Shapes, conformers and spins were searched with the learned potential OrbMol-v2. The lowest few of each spin were then relaxed in PBE0-D3(BJ), which also gave the harmonic vibrations. That used x2c-TZVPPall on C and H, and the energies' basis on other atoms.", "energies": "Single points on those structures, each with a search for lower electronic states, in x2c-TZVPPall (quadruple zeta from K on) with added diffuse functions, and with no counterpoise correction. Open shells are unrestricted, and so is a singlet where that lowers it. Each species has the spin that is lowest in ωB97M-V, which is the main method. ωB97M(2) is a double hybrid.", "CCSD(T)": "On restricted Hartree–Fock orbitals, in x2c-TZVPPall, plus MP2's change on going to x2c-QZVPPall with added diffuse functions. Hf to Hg instead have cc-pwCVTZ-PP and cc-pwCVQZ-PP, with core potentials. The valence is correlated, with any shells just under it, and the rest is frozen. It isn't extrapolated to a complete basis.", "thermal_terms": "An ideal gas at 1 bar, of rigid rotors with PBE0-D3(BJ)'s unscaled harmonic vibrations. The entropy of modes under about 100 cm⁻¹ is damped by Grimme's formula. Only one conformer counts, so entropies and free energies of floppy molecules are rough. All the methods share these terms, and the spin–orbit shift.", "charges_and_bond_orders": "Intrinsic charges and spin populations come from the DFT code's own form of intrinsic atomic orbitals, and bond orders are Wiberg–Mayer indices in similar orbitals.", "spin_orbit_coupling": "Only degenerate radicals' first-order lowering is counted, from their PBE0 orbitals, or for a free atom from the DFT code's built-in PBE atom."}, "check_against_measurements": "This reaction counts as unchecked, as the check had too few cases like it. On 25 measured binding enthalpies of neutral ligands (mostly CO on transition metals, and amines and ethers on group 13), ωB97M-V is off by a mean of 13 kJ/mol (12%), and misses the marks that were set beforehand.", "check_of_the_search": "Of 139 random reactions that were searched again, with 2.5 times the effort and other random starts, 0 of 263 species and 2 of 32 saddles came out over 4 kJ/mol lower. The largest fall in a barrier was 41 kJ/mol (13%). The reaction enthalpies moved by a mean of 0.1 kJ/mol (0.04%). That leaves out 1 whose repeat hadn't ended.", "products_less_reactants": {"enthalpy_at_298_K_kJ_per_mol": {"ωB97M-V": 67.5, "PBE0-D3(BJ)": 61.2, "r²SCAN-D4": 64.3, "ωB97M(2)": 68.5, "CCSD(T)": 69.7}, "agreement": "The 5 values agree on its sign. They span 8 kJ/mol, or 13% of ωB97M-V's.", "its_parts_kJ_per_mol": {"ωB97M-V electronic energy": 74.7, "spin–orbit shift": 0.0, "PBE0-D3(BJ) zero-point energy": -6.0, "heating to 298 K": -1.3}, "PBE0-D3(BJ)_entropy_at_298_K_J_per_mol_K": 156, "ωB97M-V_Gibbs_energy_at_1_bar_kJ_per_mol": {"298 K": 21, "500 K": -13, "700 K": -46}, "D3(BJ)_dispersion's_part_of_PBE0's_value_kJ_per_mol": 29.5}, "the_broken_bond_in_PBE0-D3(BJ)": {"ligand": "NMe3", "distances_Å": {"Mg–N": 2.207}, "bond_order": 0.11, "relaxed_force_constant_N_per_m": 73, "ligand's_intrinsic_charge_e": 0.04, "ligand's_Bader_charge_e": 0.02, "electronic_energy_to_part_the_unrelaxed_fragments_kJ_per_mol": 122, "their_relaxation_afterwards_kJ_per_mol": {"the rest": -51, "the ligand": -2}}, "ceilings_on_the_rate": {"method": "A rough ceiling, as no path was searched: the equilibrium constant, times the rate at which the two products would rejoin if every collision of hard spheres 5 Å across did so, and at most kT/h. A barrier to rejoining, a change of spin or the need to line up makes the real rate lower, perhaps by powers of ten. It's the forward rate alone, in the high-pressure limit, so a small molecule at a reactor's pressure can be far slower, and a surface far faster. The rates aren't checked against measurements, and an error of 10 kJ/mol changes one 8-fold at 300 °C. The methods share their entropies, whose error can be tenfold too, and isn't in the spread.", "200 °C": {"log10_of_the_rate_per_s": {"ωB97M-V": 10.7, "PBE0-D3(BJ)": 11.4, "r²SCAN-D4": 11.0, "ωB97M(2)": 10.6, "CCSD(T)": 10.4}, "spread_across_methods_in_powers_of_ten": 0.9, "in_ωB97M-V": {"set_by": "the products' parting", "ΔH_kJ_per_mol": 65, "log10_of_the_prefactor_of_exp(−ΔH/RT)_per_s": 17.8}}, "300 °C": {"log10_of_the_rate_per_s": {"ωB97M-V": 12.0, "PBE0-D3(BJ)": 12.6, "r²SCAN-D4": 12.3, "ωB97M(2)": 11.9, "CCSD(T)": 11.8}, "spread_across_methods_in_powers_of_ten": 0.8, "in_ωB97M-V": {"set_by": "the products' parting", "ΔH_kJ_per_mol": 63, "log10_of_the_prefactor_of_exp(−ΔH/RT)_per_s": 17.7}}, "400 °C": {"log10_of_the_rate_per_s": {"ωB97M-V": 12.9, "PBE0-D3(BJ)": 13.1, "r²SCAN-D4": 13.1, "ωB97M(2)": 12.8, "CCSD(T)": 12.7}, "spread_across_methods_in_powers_of_ten": 0.4, "at the cap that kT/h sets": ["PBE0-D3(BJ)", "r²SCAN-D4"], "in_ωB97M-V": {"set_by": "the products' parting", "ΔH_kJ_per_mol": 61, "log10_of_the_prefactor_of_exp(−ΔH/RT)_per_s": 17.7}}}, "species": [{"species": "Mg(acac)2(NMe3)", "name": "bis(acetylacetonato)(trimethylamine)magnesium", "formula": "C13H23MgNO4", "spin": "singlet", "starts_relaxed": {"by the learned potential": 48, "by DFT, until clearly higher": 1}, "in_PBE0-D3(BJ)": {"bonds_to_the_centre": [{"ligand": "acac", "count": 2, "binds": "by 2 of its 2 possible donor atoms", "distances_Å": {"Mg–O": [2.0, 2.0]}, "sum_of_those_bonds'_orders": 0.29, "ligand's_intrinsic_charge_e": -0.84}, {"ligand": "NMe3", "count": 1, "distances_Å": {"Mg–N": 2.207}, "bond_order": 0.11, "relaxed_force_constant_N_per_m": 73, "ligand's_intrinsic_charge_e": 0.04}], "angles_degrees": {"N–Mg–O": [96, 97, 101], "O–Mg–O": [87, 89, 91, 162, 163]}, "centre's_charge_e": {"intrinsic": 1.64, "Bader": 1.76}, "dipole_moment_D": 2.34, "highest_filled_level_eV": -6.19, "orbital_gap_eV": 5.33, "zero_point_energy_kJ_per_mol": 916.3, "entropy_at_298_K_J_per_mol_K": 678, "strongest_harmonic_infrared_bands_[cm⁻¹,km/mol]": [[1458, 216], [1551, 511], [1572, 796], [1665, 1102], [3002, 177]], "atoms_Å": "Mg 0.000 0.000 0.000; C 1.105 1.916 -3.700; C 1.181 1.540 -2.248; O 0.276 0.775 -1.823; C 2.230 2.047 -1.468; C 2.380 1.774 -0.103; C 3.527 2.394 0.643; O 1.615 1.032 0.571; H 0.147 2.404 -3.890; H 1.124 1.008 -4.306; H 1.915 2.575 -4.009; H 2.949 2.701 -1.941; H 4.125 1.605 1.103; H 4.163 3.007 0.007; H 3.130 3.006 1.456; C -4.134 -1.114 -0.497; C -2.850 -0.804 0.219; O -1.877 -0.467 -0.506; C -2.810 -0.905 1.616; C -1.670 -0.619 2.379; C -1.746 -0.734 3.875; O -0.557 -0.263 1.904; H -4.441 -0.237 -1.070; H -3.956 -1.916 -1.216; H -4.936 -1.405 0.180; H -3.711 -1.199 2.135; H -1.504 0.235 4.317; H -2.725 -1.057 4.225; H -0.986 -1.438 4.219; C 1.851 -2.159 0.941; N 1.004 -1.951 -0.231; C -0.003 -3.004 -0.311; C 1.821 -1.941 -1.440; H 2.376 -3.122 0.882; H 1.238 -2.135 1.841; H 2.580 -1.353 1.010; H -0.627 -2.983 0.583; H 0.465 -3.995 -0.395; H -0.641 -2.835 -1.178; H 2.355 -2.892 -1.565; H 1.186 -1.769 -2.309; H 2.548 -1.131 -1.383"}}, {"species": "Mg(acac)2", "name": "bis(acetylacetonato)magnesium", "formula": "C10H14MgO4", "spin": "singlet", "starts_relaxed": {"by the learned potential": 32, "by DFT, until clearly higher": 1}, "in_PBE0-D3(BJ)": {"bonds_to_the_centre": [{"ligand": "acac", "count": 2, "binds": "by 2 of its 2 possible donor atoms", "distances_Å": {"Mg–O": [1.942, 1.942]}, "sum_of_those_bonds'_orders": 0.32, "ligand's_intrinsic_charge_e": -0.83}], "angles_degrees": {"O–Mg–O": [93, 118]}, "centre's_charge_e": {"intrinsic": 1.66, "Bader": 1.77}, "dipole_moment_D": 0.0, "highest_filled_level_eV": -6.64, "orbital_gap_eV": 5.39, "zero_point_energy_kJ_per_mol": 594.4, "entropy_at_298_K_J_per_mol_K": 547, "strongest_harmonic_infrared_bands_[cm⁻¹,km/mol]": [[547, 156], [1452, 447], [1520, 630], [1573, 917], [1651, 1184]], "atoms_Å": "Mg 0.000 0.000 0.000; C -1.917 2.433 2.884; C -1.479 1.197 2.156; O -0.734 1.383 1.150; C -1.909 -0.053 2.619; C -1.576 -1.283 2.035; C -2.111 -2.546 2.641; O -0.843 -1.427 1.013; H -2.450 3.083 2.188; H -1.032 2.980 3.217; H -2.553 2.216 3.739; H -2.544 -0.071 3.492; H -1.272 -3.189 2.917; H -2.732 -2.364 3.515; H -2.689 -3.083 1.887; C 4.027 -0.095 -1.298; C 2.530 -0.033 -1.365; O 1.925 -0.063 -0.254; C 1.909 0.052 -2.618; C 0.524 0.116 -2.825; C 0.000 0.206 -4.227; O -0.348 0.107 -1.908; H 4.389 0.743 -0.698; H 4.321 -1.009 -0.778; H 4.495 -0.068 -2.280; H 2.545 0.069 -3.491; H -0.595 1.116 -4.325; H 0.792 0.207 -4.973; H -0.672 -0.635 -4.408"}}, {"species": "NMe3", "name": "trimethylamine", "formula": "C3H9N", "smiles": "CN(C)C", "spin": "singlet"}], "run_times": ["search over shapes, conformers and spins, with the learned potential OrbMol-v2, 3 runs (13 to 42 atoms): 18 to 578 s each on 4 vCPUs (AMD EPYC).", "PBE0-D3(BJ) relaxations and vibrations, in the DFT code, 2 runs (29 to 42 atoms): 224 to 874 s each on 16 vCPUs (AMD EPYC, Intel Xeon).", "single points in four functionals, with PBE0's charges and bond orders, in the DFT code, 2 runs (29 to 42 atoms): 150 to 356 s each on 16 vCPUs (AMD EPYC).", "PBE0-D3(BJ) relaxations and vibrations, in the DFT code (13 atoms): 19 s on 4 vCPUs (AMD EPYC).", "single points in four functionals, with PBE0's charges and bond orders, in the DFT code (13 atoms): 40 s on 4 vCPUs (AMD EPYC).", "CCSD(T) in a triple-zeta basis, and MP2 in a quadruple-zeta one, in the DFT code, 2 runs (29 to 42 atoms): 49 to 218 s each on one H200.", "CCSD(T) in a triple-zeta basis, and MP2 in a quadruple-zeta one, in the DFT code (13 atoms): 22 s on 8 vCPUs (AMD EPYC).", "PBE0-D3(BJ) single points of the two unrelaxed fragments, in the DFT code (29 atoms): 19 s on 16 vCPUs (AMD EPYC)."]}